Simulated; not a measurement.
{"formula": "CaZn2MnF8", "space_group": "I-4", "property": "band gap", "method": {"name": "HSE06, without phonons or spin–orbit coupling", "program": "dft", "known_error": "We have no test on such salts of divalent manganese, and in our tests on ten ionic halides without moments, to which it gave 4 to 6 eV, HSE06 was 1.1 to 2.6 eV narrower than the measured band gap."}, "notes": ["The least direct gap is taken within one spin.", "Excitations within a partly filled d shell can absorb light far below this gap.", "Coordinates of k are in the reciprocal axes of the conventional cell.", "The remaining notes are on the crystal's structure and ground state.", "r²SCAN+U can choose the wrong magnetic order, or give one to a crystal that really has none."], "caution": "The crystal's structure or ground state is in some doubt; see the notes after the results.", "structure": {"cell": {"a": 5.18, "c": 10.783}, "sites": [["Ca", "2a", 0, 0, 0], ["Zn", "2b", 0, 0, 0.5], ["Zn", "2c", 0, 0.5, 0.25], ["Mn", "2d", 0, 0.5, 0.75], ["F", "8g", 0.1806, 0.2619, 0.5928], ["F", "8g", 0.1931, 0.7624, 0.1627]], "relaxed_in": "r²SCAN+U (U = 1.7 eV on Mn)", "starting_structure": "a calculated one from the Alexandria database"}, "values": {"band_gap_eV": 5.31, "gap_type": "indirect", "valence_top_at": "zone-boundary point k = (0.5, 0, 0.5)", "conduction_bottom_at": "Γ", "least_direct_gap_eV": 5.4, "least_direct_gap_at": "Γ", "sizes_of_the_largest_moments_within_atomic_spheres_μB": {"Mn": 4.4}}, "ground_state": {"method": "r²SCAN+U", "program": "dft", "energy_above_hull_meV_per_atom": 27, "band_gap_eV": 4.06, "magnetic_order": "ferromagnetic", "kind_of_order_is_decided_in_this_method": false}, "notes_on_the_results": {"notes": ["Both edges belong to the majority spin.", "The remaining notes are on the crystal's structure and ground state.", "The magnetic order is undecided, since the lowest states are too close to rank with confidence.", "The gap depends on the order: in r²SCAN+U and on the same k-points, another state, with opposed spins and no net moment, has a gap that is 0.17 eV wider."]}, "run_times": {"this_property": ["HSE06 single point with band energies (12 atoms, 32 k-points, bands at 2 k-points, spin-polarised): 33 s on 16 vCPUs (AMD EPYC)."]}}